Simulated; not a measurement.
{"formula": "CdSe", "space_group": "P6_3mc", "property": "refractive index and optical absorption", "method": {"name": "r²SCAN+rVV10 by independent particles, moved to HSE06's gap, without excitons, local fields, phonons or spin–orbit coupling", "program": "dft", "known_error": "In our tests on 54 crystals with direct gaps over 1.2 eV, it missed the refractive index measured below the gap by 3% on average, while Abbe numbers were about a quarter too high, and absorption near the edge was often only half the measured."}, "notes": ["The onsets share the error of HSE06's gap. In our tests on 150 semiconductors to which it gave 1 to 4 eV, HSE06 missed the measured gap by 0.3 eV on average, and was up to about 1 eV too narrow in ionic ones.", "The remaining notes are on the crystal's structure and ground state.", "A crystal with this formula and space group has been made, but this one began from another, predicted structure, and needn't have the same arrangement of atoms."], "caution": "Some of these results are doubtful; see the notes after them.", "structure": {"cell": {"a": 4.316, "c": 14.088}, "sites": [["Cd", "2a", 0, 0, 0], ["Cd", "2b", "1/3", "2/3", 0.2502], ["Se", "2a", 0, 0, 0.1876], ["Se", "2b", "1/3", "2/3", 0.4379]], "relaxed_in": "r²SCAN+rVV10", "starting_structure": "a calculated one from the Open Quantum Materials Database"}, "values": {"refractive_index_at_long_wavelengths": 2.48, "electronic_permittivity": 6.13, "refractive_index_at_589_nm": 2.67, "refractive_index_at_589_nm_by_polarisation": {"across c": 2.67, "along c": 2.68}, "birefringence_at_long_wavelengths": 0.003, "birefringence_at_589_nm": 0.013, "abbe_number": null, "onset_of_direct_absorption_at_1_per_μm_eV": 1.58, "onset_above_band_gap_eV": 0.03, "onset_of_direct_absorption_at_10_per_μm_eV": 2.98, "direct_absorption_at_589_nm_per_μm": 5.5, "efficiency_of_an_ideal_solar_cell_0.5_μm_thick_by_direct_absorption_percent": 29.8}, "measured": ["Measured on CdSe (phase not stated): electronic permittivity 6.2 (optical frequency).", "Measured on CdSe (wurtzite, P63mc): electronic permittivity 6.1 (directional average).", "Measured on CdSe (wurtzite, P63mc): electronic permittivity 5.8.", "Measured on CdSe (phase not stated): refractive index 2.55 (below the gap).", "Measured on CdSe (hexagonal, 6mm, P63mc): refractive index 2.4294 (single crystal, at 10000 nm, in the basal plane).", "Measured on CdSe (hexagonal, P63mc): refractive index 2.4514 (single crystal, at 10000 nm, along c, 298 K).", "Measured on CdSe (wurtzite, P63mc): refractive index 2.5 (along c, 298 K, average between LO phonon and gap (n infinity)).", "Measured on CdSe (phase not stated): refractive index 2.45 (wavelength region 1-8 um).", "Measured on CdSe (hexagonal, P63mc): refractive index 2.452 (single crystal, at 3390 nm, in the basal plane).", "Measured on CdSe (hexagonal, P63mc): refractive index 2.471 (single crystal, at 3390 nm, along c).", "Measured on CdSe (wurtzite, P63mc): size of the birefringence 0.019 (single crystal)."], "ground_state": {"method": "r²SCAN+rVV10", "program": "dft", "energy_above_hull_meV_per_atom": 0, "magnetic_order": "none"}, "notes_on_the_results": {"notes": ["Every transition is moved up by 0.50 eV, which makes the least direct gap 1.55 eV, as in HSE06. That is also its band gap.", "The transition across r²SCAN+rVV10's least direct gap, at Γ, is allowed: its Kane energy 2|p|²/m is 10 eV, as a mean over polarisations (10 across c and 11 along c). That is summed over the 3 transitions within about 0.03 eV of the lowest.", "The polarisations' onsets lie close together: their spread, from where one reaches 1 per μm to where all do, is 0.03 eV.", "Up to 9 eV, the mean ε₂, smoothed, has peaks of 8.8 at 6.1 eV and 7.9 at 7.7 eV.", "Light of 589 nm lies above the direct gap, so the index there is the real part of a complex one, which we haven't tested and which can change fast with the wavelength. The mean index doesn't rise from 656 nm to 486, where it is 2.70 and 2.66, so it has no Abbe number.", "Sunlight (AM1.5G) offers 27.2 mA/cm² above the band gap of 1.55 eV, of which a film 500 nm thick on a mirror, with no reflection at its front, absorbs 25.9. With only the radiative loss of a perfect absorber with that gap, a film's efficiency would be 29.8%.", "Spin–orbit coupling, which is left out, narrows the least direct gap by 0.14 eV, and may move the onsets by as much.", "The remaining notes are on the crystal's structure and ground state.", "At its size, the gap in r²SCAN+rVV10 is typically 20 to 40% too narrow, by our tests, and can be under half the real one."]}, "run_times": {"this_property": ["HSE06 single point (8 atoms, 98 k-points): 26 s on 16 vCPUs (AMD EPYC).", "r²SCAN+rVV10 single point with independent-particle optics, 2 runs (8 atoms, 98 k-points): 15 s (1 k-point for the optics, 14 empty bands) and 4.6 min (41 empty bands) on 4 vCPUs (AMD EPYC).", "Together these used 26 vCPU-minutes."]}}